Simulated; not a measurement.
{"material": "amorphous Sc₀.₆Tb₀.₄O₁.₅ on Si", "family": "amorphous insulators on silicon, germanium and other cubic channels", "design": {"channel": "Si", "host": "Sc", "guest": "Tb", "share": 0.4, "nitrogen": 0}, "what": "one periodic stack of amorphous Sc₀.₆Tb₀.₄O₁.₅ and Si(001), with two interfaces", "formula": "Sc28Tb18O85Si88", "method": "A stack is periodic, with two abrupt interfaces on Si(001), and has no native oxide, interlayer, hydrogen or fixed charge. The insulator has just enough extra anions to take the electrons of the faces' cut bonds. The insulator was melted and quenched between the faces by the learned potential PET-MAD, with every mass set to 25 u, under restraints that keep the channel whole, its back bonds free of anions, the anions apart and the film unpolarised. Then r²SCAN relaxed it for up to about eight steps at one k-point, with the channel's inner planes held, and lined up the two sides by the potentials at their atoms. The insulator's edges are medians over 6 cells of the glass alone, which PET-MAD quenched and r²SCAN relaxed. They are from PBE0 with 1/ε∞ of exact exchange, in one snapshot of PET-MAD's zero-point and 300 K vibrations. The channel's edges are HSE06's at r²SCAN's lattice, with the valence edge raised as spin–orbit coupling raises r²SCAN's. The code is our DFT code, but for the channel's lattice and spin–orbit shift and the glass's ε∞, which are VASP's.", "check_against_measurements": {"summary": "This method failed its check, against internal photoemission from one group on 12 channels and photoemission from seven groups on silicon. Between channels, a change in the insulator's conduction edge over the channel's valence edge was 0.68 eV off (root mean square), where 0.5 was allowed and predicting no change gives 0.70. A change of insulator was 0.69 eV off for electrons, against 0.64, and 0.87 for holes, against 0.92. Without silica, both were about twice as far off as predicting no change. Against internal photoemission, the conduction edges of insulators other than silica lay 0.5 eV too low on silicon, on average, and 0.5 eV too high on germanium. Barriers for holes were 0.7 eV too high on average, and Al₂O₃'s and HfO₂'s on silicon 0.9 to 2.3 eV too high. Nine of the alloy channels weren't compared, SiGe among them. The channel's gap, which the barrier for electrons subtracts, is unchecked, as are the density, the permittivity and the bonds.", "properties": {}}, "known_limit": "Where our DFT code holds a lanthanide's 4f shell in the core, it uses pslibrary's PAW files with an added f projector. That projector was set by agreement with VASP, so a repeat in VASP isn't wholly independent.", "caveats": ["The potential feels no long-range field, and it sets where the ions near the interface end up, and so the interface's dipole. Melting eight pairs again in r²SCAN moved their mean barriers by up to 0.7 eV, and the standard errors leave that out.", "A stack has a gap if r²SCAN gives it over 0.3 eV at its one k-point. The others are averaged in, and the mean is unsound if they are the majority.", "The learned potential treated Tb as Y. DFT has Tb with its 4f shell in the core, so the edges leave out any 4f levels.", "By our own rule, a cell is partly crystallised if its cations' strongest Bragg peak is over half a perfect crystal's. Glassy ones have 0.15 to 0.4 of it, and some lie between.", "The hybrid's gaps of these glasses can miss those of real films by about 2 eV either way. Silica's is 9.9 eV against a measured 8.9 (Afanas'ev and Stesmans, 2000)."], "against_photoemission": "This very pair wasn't compared. In the check's Sc₂O₃ on Si, the insulator's conduction edge over the channel's valence edge is 0.33 eV below one group's measured value, and the barrier for holes is 0.51 eV above what follows from that group's gap of the insulator. This design may miss by another amount.", "this_stack": {"electron_barrier_ev": 0.804, "hole_barrier_ev": 3.692, "r2scan_gap_at_one_k_point_ev": 1.132}, "mean_of_all_stacks": {"electron_barrier_ev": 1.682, "hole_barrier_ev": 2.811, "percent_with_a_gap": 90.0}, "partly_crystallised": false, "strongest_bragg_peak_of_the_cations": 0.317, "mean_atom_of_the_channel_faces": {"bonds_to_insulator_anions": 2.188, "bonds_to_insulator_cations": 0.0, "bonds_along_the_face": 0.0, "share_with_under_four_bonds": 0.0}, "largest_force_left_ev_angstrom": 0.096, "quench_ps": 13.8, "structure_from_learned_potential": {"lattice_angstrom": [[10.88, 0.0, 0.0], [0.0, 10.88, 0.0], [0.0, 0.0, 31.244]], "sites_fractional": [["Si", 0.0147, 0.0287, 0.439], ["Si", 0.2367, 0.2226, 0.4415], ["Si", 0.9937, 0.4794, 0.4402], ["Si", 0.2451, 0.7562, 0.4323], ["Si", 0.5472, 0.0346, 0.428], ["Si", 0.7587, 0.254, 0.4362], ["Si", 0.5033, 0.5355, 0.4431], ["Si", 0.7227, 0.7337, 0.4438], ["Si", 0.1347, 0.3738, 0.3957], ["Si", 0.3772, 0.1261, 0.3938], ["Si", 0.1208, 0.887, 0.3931], ["Si", 0.3762, 0.6327, 0.391], ["Si", 0.6213, 0.3865, 0.3991], ["Si", 0.8852, 0.1357, 0.3908], ["Si", 0.6345, 0.8699, 0.3908], ["Si", 0.8765, 0.6279, 0.3998], ["Si", 0.0094, 0.2568, 0.348], ["Si", 0.2517, 0.0027, 0.3489], ["Si", 0.9971, 0.7518, 0.3515], ["Si", 0.2536, 0.5001, 0.3496], ["Si", 0.5016, 0.2583, 0.3512], ["Si", 0.7587, 0.0025, 0.3487], ["Si", 0.5029, 0.753, 0.3475], ["Si", 0.7509, 0.5046, 0.3522], ["Si", 0.125, 0.125, 0.3047], ["Si", 0.375, 0.375, 0.3047], ["Si", 0.125, 0.625, 0.3047], ["Si", 0.375, 0.875, 0.3047], ["Si", 0.625, 0.125, 0.3047], ["Si", 0.875, 0.375, 0.3047], ["Si", 0.625, 0.625, 0.3047], ["Si", 0.875, 0.875, 0.3047], ["Si", 0.0, 0.0, 0.2612], ["Si", 0.25, 0.25, 0.2612], ["Si", 0.0, 0.5, 0.2612], ["Si", 0.25, 0.75, 0.2612], ["Si", 0.5, 0.0, 0.2612], ["Si", 0.75, 0.25, 0.2612], ["Si", 0.5, 0.5, 0.2612], ["Si", 0.75, 0.75, 0.2612], ["Si", 0.125, 0.375, 0.2176], ["Si", 0.375, 0.125, 0.2176], ["Si", 0.125, 0.875, 0.2176], ["Si", 0.375, 0.625, 0.2176], ["Si", 0.625, 0.375, 0.2176], ["Si", 0.875, 0.125, 0.2176], ["Si", 0.625, 0.875, 0.2176], ["Si", 0.875, 0.625, 0.2176], ["Si", 0.0, 0.25, 0.1741], ["Si", 0.25, 0.0, 0.1741], ["Si", 0.0, 0.75, 0.1741], ["Si", 0.25, 0.5, 0.1741], ["Si", 0.5, 0.25, 0.1741], ["Si", 0.75, 0.0, 0.1741], ["Si", 0.5, 0.75, 0.1741], ["Si", 0.75, 0.5, 0.1741], ["Si", 0.125, 0.125, 0.1306], ["Si", 0.375, 0.375, 0.1306], ["Si", 0.125, 0.625, 0.1306], ["Si", 0.375, 0.875, 0.1306], ["Si", 0.625, 0.125, 0.1306], ["Si", 0.875, 0.375, 0.1306], ["Si", 0.625, 0.625, 0.1306], ["Si", 0.875, 0.875, 0.1306], ["Si", 0.0054, 0.9939, 0.0861], ["Si", 0.2506, 0.2506, 0.0871], ["Si", 0.0024, 0.4954, 0.0861], ["Si", 0.2546, 0.7483, 0.0845], ["Si", 0.4984, 1.0, 0.0857], ["Si", 0.7526, 0.247, 0.0863], ["Si", 0.5001, 0.4965, 0.0854], ["Si", 0.7546, 0.7453, 0.0882], ["Si", 0.1306, 0.3735, 0.0412], ["Si", 0.3724, 0.1294, 0.0425], ["Si", 0.129, 0.8701, 0.0394], ["Si", 0.3778, 0.6204, 0.039], ["Si", 0.623, 0.3647, 0.0426], ["Si", 0.8767, 0.1173, 0.0433], ["Si", 0.6269, 0.8664, 0.0457], ["Si", 0.8802, 0.623, 0.0434], ["Si", 0.0233, 0.2222, 0.0021], ["Si", 0.238, 0.0171, 0.997], ["Si", 0.0006, 0.7433, 0.9957], ["Si", 0.2282, 0.5207, 0.9949], ["Si", 0.4982, 0.2441, 0.9952], ["Si", 0.7774, 0.9598, 0.0036], ["Si", 0.5298, 0.7262, 0.9984], ["Si", 0.734, 0.5121, 0.004], ["O", 0.7732, 0.4412, 0.7819], ["O", 0.2023, 0.2891, 0.7814], ["O", 0.9261, 0.1332, 0.7674], ["Tb", 0.5248, 0.4944, 0.656], ["O", 0.5811, 0.369, 0.7106], ["Tb", 0.5384, 0.9736, 0.9306], ["O", 0.1428, 0.7163, 0.5735], ["O", 0.7512, 0.4532, 0.8764], ["Tb", 0.9512, 0.6472, 0.5792], ["O", 0.7498, 0.7133, 0.8837], ["Sc", 0.6396, 0.5385, 0.7511], ["O", 0.7712, 0.2252, 0.4899], ["O", 0.7225, 0.6824, 0.7875], ["O", 0.6063, 0.8516, 0.6424], ["O", 0.0009, 0.5104, 0.8855], ["O", 0.0548, 0.7712, 0.7408], ["O", 0.9463, 0.9933, 0.4826], ["Tb", 0.1056, 0.7883, 0.8147], ["O", 0.2189, 0.7164, 0.6795], ["Sc", 0.1699, 0.1248, 0.533], ["Tb", 0.0865, 0.2319, 0.7132], ["Tb", 0.0589, 0.847, 0.6752], ["Sc", 0.8491, 0.8582, 0.9191], ["Sc", 0.8562, 0.0484, 0.7109], ["O", 0.8611, 0.4684, 0.553], ["O", 0.4348, 0.3403, 0.9633], ["O", 0.0721, 0.439, 0.7126], ["O", 0.0365, 0.2611, 0.6391], ["Sc", 0.3877, 0.385, 0.9033], ["Sc", 0.1055, 0.3502, 0.5906], ["O", 0.0374, 0.4736, 0.4908], ["Tb", 0.871, 0.0534, 0.8328], ["O", 0.5888, 0.9175, 0.5587], ["O", 0.8791, 0.3746, 0.446], ["O", 0.3152, 0.9275, 0.6372], ["Tb", 0.343, 0.128, 0.636], ["O", 0.8877, 0.8613, 0.992], ["O", 0.5056, 0.7882, 0.9526], ["O", 0.5288, 0.4133, 0.5852], ["O", 0.338, 0.4776, 0.685], ["O", 0.6971, 0.9718, 0.8701], ["Sc", 0.8724, 0.7464, 0.7527], ["O", 0.1824, 0.7631, 0.8811], ["O", 0.6882, 0.1315, 0.7274], ["O", 0.2016, 0.1123, 0.8859], ["O", 0.9831, 0.7344, 0.9413], ["O", 0.8618, 0.291, 0.7056], ["Tb", 0.2614, 0.6344, 0.5158], ["Sc", 0.7817, 0.2651, 0.7664], ["O", 0.968, 0.2689, 0.956], ["O", 0.9775, 0.2551, 0.8671], ["O", 0.7407, 0.405, 0.6408], ["O", 0.3874, 0.764, 0.5528], ["O", 0.4162, 0.9024, 0.7359], ["Tb", 0.3902, 0.337, 0.7387], ["O", 0.0195, 0.2361, 0.5501], ["O", 0.4296, 0.9802, 0.8678], ["O", 0.4306, 0.6551, 0.6261], ["Sc", 0.6622, 0.014, 0.611], ["O", 0.3047, 0.9668, 0.9536], ["O", 0.1286, 0.1212, 0.459], ["Tb", 0.1704, 0.6002, 0.7366], ["Sc", 0.4042, 0.5799, 0.8293], ["O", 0.4957, 0.5237, 0.8871], ["Sc", 0.4361, 0.9055, 0.5137], ["O", 0.7581, 0.8053, 0.487], ["O", 0.2623, 0.2344, 0.5808], ["O", 0.2479, 0.4917, 0.9437], ["O", 0.2831, 0.6954, 0.7901], ["Sc", 0.2624, 0.9358, 0.89], ["O", 0.548, 0.0056, 0.4794], ["O", 0.2852, 0.2508, 0.4904], ["O", 0.7323, 0.9669, 0.9537], ["Sc", 0.9102, 0.3421, 0.5105], ["Tb", 0.0993, 0.4072, 0.8293], ["Sc", 0.8878, 0.3844, 0.9104], ["Sc", 0.5351, 0.0409, 0.7436], ["O", 0.1211, 0.6285, 0.9871], ["O", 0.4423, 0.2372, 0.8653], ["O", 0.0262, 0.0409, 0.6841], ["O", 0.6544, 0.1363, 0.4282], ["O", 0.6307, 0.6149, 0.9841], ["O", 0.5899, 0.6464, 0.6975], ["Tb", 0.4247, 0.7916, 0.6792], ["Sc", 0.7515, 0.7298, 0.6638], ["O", 0.5805, 0.9537, 0.7957], ["O", 0.9186, 0.7667, 0.6326], ["O", 0.4232, 0.5048, 0.4877], ["O", 0.0321, 0.5832, 0.7996], ["O", 0.7815, 0.467, 0.9572], ["Tb", 0.2405, 0.5807, 0.6288], ["Sc", 0.6549, 0.5685, 0.9129], ["O", 0.8225, 0.8653, 0.7086], ["O", 0.4546, 0.1643, 0.7799], ["O", 0.7241, 0.1851, 0.8208], ["O", 0.8427, 0.607, 0.7043], ["Sc", 0.6661, 0.8167, 0.8323], ["O", 0.8056, 0.0557, 0.5711], ["Sc", 0.9529, 0.108, 0.6089], ["O", 0.5594, 0.1309, 0.9703], ["Sc", 0.9191, 0.4504, 0.6766], ["O", 0.7024, 0.6415, 0.6015], ["O", 0.0375, 0.5131, 0.6217], ["O", 0.9595, 0.9894, 0.8948], ["Sc", 0.7046, 0.4639, 0.5834], ["O", 0.098, 0.0091, 0.5857], ["O", 0.4995, 0.7395, 0.8333], ["Sc", 0.2346, 0.8805, 0.582], ["Tb", 0.3881, 0.3589, 0.5395], ["Tb", 0.755, 0.0043, 0.5061], ["O", 0.3335, 0.8119, 0.4705], ["O", 0.2492, 0.4785, 0.5653], ["Sc", 0.3962, 0.8574, 0.7997], ["O", 0.123, 0.1162, 0.9809], ["O", 0.8993, 0.85, 0.8111], ["O", 0.4739, 0.4951, 0.7787], ["O", 0.2349, 0.947, 0.8181], ["Sc", 0.6925, 0.2458, 0.6728], ["Sc", 0.0457, 0.141, 0.9127], ["Sc", 0.5515, 0.7539, 0.5875], ["O", 0.1569, 0.6624, 0.4587], ["O", 0.2865, 0.2036, 0.6954], ["Sc", 0.1217, 0.6226, 0.9169], ["O", 0.5468, 0.141, 0.6395], ["Sc", 0.5684, 0.1113, 0.8388], ["Tb", 0.2935, 0.1535, 0.8252], ["O", 0.2683, 0.4627, 0.8555], ["Tb", 0.8405, 0.5711, 0.8319], ["O", 0.6135, 0.6327, 0.4573], ["O", 0.3057, 0.0038, 0.5406], ["O", 0.7964, 0.095, 0.6508]]}, "structure_after_r2scan": {"lattice_angstrom": [[10.88, 0.0, 0.0], [0.0, 10.88, 0.0], [0.0, 0.0, 31.244]], "sites_fractional": [["Si", 0.0072, 0.0287, 0.4363], ["Si", 0.2293, 0.2241, 0.4389], ["Si", 0.0041, 0.4986, 0.4412], ["Si", 0.2311, 0.7424, 0.4264], ["Si", 0.542, 0.0338, 0.4265], ["Si", 0.7579, 0.2568, 0.4361], ["Si", 0.496, 0.5372, 0.4417], ["Si", 0.7156, 0.7356, 0.4418], ["Si", 0.1309, 0.3789, 0.3959], ["Si", 0.3748, 0.1292, 0.3931], ["Si", 0.1141, 0.8865, 0.3917], ["Si", 0.375, 0.631, 0.3882], ["Si", 0.6175, 0.3872, 0.3997], ["Si", 0.8802, 0.1393, 0.3897], ["Si", 0.6305, 0.8721, 0.3893], ["Si", 0.8725, 0.6297, 0.3999], ["Si", 0.0092, 0.2579, 0.3478], ["Si", 0.2505, 0.0018, 0.3487], ["Si", 0.9935, 0.7498, 0.3504], ["Si", 0.2519, 0.4979, 0.3483], ["Si", 0.5019, 0.2586, 0.3506], ["Si", 0.7572, 0.0028, 0.3479], ["Si", 0.5027, 0.7528, 0.3462], ["Si", 0.7497, 0.5037, 0.3524], ["Si", 0.125, 0.125, 0.3047], ["Si", 0.375, 0.375, 0.3047], ["Si", 0.125, 0.625, 0.3047], ["Si", 0.375, 0.875, 0.3047], ["Si", 0.625, 0.125, 0.3047], ["Si", 0.875, 0.375, 0.3047], ["Si", 0.625, 0.625, 0.3047], ["Si", 0.875, 0.875, 0.3047], ["Si", 0.0, 0.0, 0.2612], ["Si", 0.25, 0.25, 0.2612], ["Si", 0.0, 0.5, 0.2612], ["Si", 0.25, 0.75, 0.2612], ["Si", 0.5, 0.0, 0.2612], ["Si", 0.75, 0.25, 0.2612], ["Si", 0.5, 0.5, 0.2612], ["Si", 0.75, 0.75, 0.2612], ["Si", 0.125, 0.375, 0.2176], ["Si", 0.375, 0.125, 0.2176], ["Si", 0.125, 0.875, 0.2176], ["Si", 0.375, 0.625, 0.2176], ["Si", 0.625, 0.375, 0.2176], ["Si", 0.875, 0.125, 0.2176], ["Si", 0.625, 0.875, 0.2176], ["Si", 0.875, 0.625, 0.2176], ["Si", 0.0, 0.25, 0.1741], ["Si", 0.25, 0.0, 0.1741], ["Si", 0.0, 0.75, 0.1741], ["Si", 0.25, 0.5, 0.1741], ["Si", 0.5, 0.25, 0.1741], ["Si", 0.75, 0.0, 0.1741], ["Si", 0.5, 0.75, 0.1741], ["Si", 0.75, 0.5, 0.1741], ["Si", 0.125, 0.125, 0.1306], ["Si", 0.375, 0.375, 0.1306], ["Si", 0.125, 0.625, 0.1306], ["Si", 0.375, 0.875, 0.1306], ["Si", 0.625, 0.125, 0.1306], ["Si", 0.875, 0.375, 0.1306], ["Si", 0.625, 0.625, 0.1306], ["Si", 0.875, 0.875, 0.1306], ["Si", 0.003, 0.9951, 0.086], ["Si", 0.2497, 0.2509, 0.0869], ["Si", 0.0006, 0.4966, 0.0862], ["Si", 0.2522, 0.7491, 0.0845], ["Si", 0.496, 0.002, 0.0858], ["Si", 0.7506, 0.2484, 0.0864], ["Si", 0.4984, 0.4973, 0.0854], ["Si", 0.7523, 0.7469, 0.0884], ["Si", 0.1268, 0.3729, 0.041], ["Si", 0.3692, 0.129, 0.0414], ["Si", 0.1245, 0.8698, 0.0392], ["Si", 0.3735, 0.6199, 0.0388], ["Si", 0.6202, 0.365, 0.0424], ["Si", 0.8718, 0.1174, 0.043], ["Si", 0.6218, 0.8668, 0.0459], ["Si", 0.876, 0.6233, 0.0436], ["Si", 0.0182, 0.2221, 0.0023], ["Si", 0.2317, 0.017, 0.997], ["Si", 0.9946, 0.7423, 0.996], ["Si", 0.2227, 0.52, 0.9951], ["Si", 0.4944, 0.2466, 0.995], ["Si", 0.7712, 0.9596, 0.0036], ["Si", 0.5239, 0.7271, 0.9986], ["Si", 0.729, 0.5136, 0.0044], ["O", 0.7599, 0.4388, 0.7803], ["O", 0.189, 0.2896, 0.7793], ["O", 0.9062, 0.1325, 0.7669], ["Tb", 0.5042, 0.497, 0.6554], ["O", 0.5667, 0.3687, 0.7093], ["Tb", 0.5264, 0.9754, 0.9307], ["O", 0.1232, 0.7105, 0.5714], ["O", 0.7359, 0.4489, 0.8766], ["Tb", 0.9316, 0.6441, 0.5747], ["O", 0.7361, 0.7101, 0.8837], ["Sc", 0.6245, 0.5375, 0.7501], ["O", 0.7704, 0.2355, 0.4895], ["O", 0.7044, 0.6791, 0.7873], ["O", 0.5858, 0.8527, 0.6421], ["O", 0.9868, 0.5043, 0.8859], ["O", 0.0336, 0.7615, 0.7411], ["O", 0.9413, 0.9965, 0.4811], ["Tb", 0.0881, 0.7847, 0.8146], ["O", 0.1937, 0.7201, 0.6779], ["Sc", 0.1526, 0.1217, 0.5283], ["Tb", 0.0753, 0.231, 0.7108], ["Tb", 0.0249, 0.8408, 0.6752], ["Sc", 0.8387, 0.8516, 0.9211], ["Sc", 0.8413, 0.0518, 0.7089], ["O", 0.8293, 0.4794, 0.5477], ["O", 0.4301, 0.3456, 0.9637], ["O", 0.0548, 0.4393, 0.7089], ["O", 0.0302, 0.2502, 0.6377], ["Sc", 0.3755, 0.3831, 0.9043], ["Sc", 0.0965, 0.3426, 0.5899], ["O", 0.0363, 0.4911, 0.4947], ["Tb", 0.8536, 0.0547, 0.8333], ["O", 0.5606, 0.9153, 0.5581], ["O", 0.8871, 0.3856, 0.4459], ["O", 0.3082, 0.9249, 0.6318], ["Tb", 0.3301, 0.126, 0.6332], ["O", 0.883, 0.8628, 0.9904], ["O", 0.4975, 0.7874, 0.9523], ["O", 0.5103, 0.4053, 0.5869], ["O", 0.318, 0.4848, 0.6877], ["O", 0.6757, 0.9745, 0.8697], ["Sc", 0.8513, 0.7461, 0.7521], ["O", 0.1677, 0.7581, 0.8808], ["O", 0.6696, 0.1298, 0.7248], ["O", 0.1834, 0.1049, 0.8855], ["O", 0.9724, 0.7285, 0.9417], ["O", 0.8468, 0.2849, 0.7033], ["Tb", 0.2303, 0.6214, 0.5116], ["Sc", 0.7631, 0.262, 0.7646], ["O", 0.961, 0.2682, 0.9559], ["O", 0.9582, 0.2461, 0.8671], ["O", 0.7304, 0.4004, 0.6387], ["O", 0.3639, 0.7543, 0.5507], ["O", 0.3961, 0.9046, 0.7362], ["Tb", 0.3759, 0.3361, 0.7392], ["O", 0.0035, 0.2379, 0.5492], ["O", 0.4116, 0.978, 0.8654], ["O", 0.4045, 0.6547, 0.6261], ["Sc", 0.6444, 0.0109, 0.608], ["O", 0.2969, 0.9676, 0.9527], ["O", 0.1212, 0.1215, 0.455], ["Tb", 0.1575, 0.5959, 0.7358], ["Sc", 0.3911, 0.5766, 0.8301], ["O", 0.4835, 0.5211, 0.8866], ["Sc", 0.4134, 0.8906, 0.5097], ["O", 0.7538, 0.8074, 0.485], ["O", 0.249, 0.2262, 0.5771], ["O", 0.2383, 0.489, 0.9433], ["O", 0.2679, 0.6932, 0.79], ["Sc", 0.2483, 0.9309, 0.8902], ["O", 0.5283, 0.9902, 0.4764], ["O", 0.271, 0.2507, 0.4888], ["O", 0.7218, 0.9641, 0.9537], ["Sc", 0.9022, 0.3548, 0.509], ["Tb", 0.0833, 0.4016, 0.8299], ["Sc", 0.8725, 0.379, 0.9111], ["Sc", 0.5198, 0.0378, 0.744], ["O", 0.1166, 0.6293, 0.9864], ["O", 0.4256, 0.2326, 0.866], ["O", 0.0132, 0.0363, 0.6858], ["O", 0.6583, 0.1263, 0.4347], ["O", 0.6262, 0.6168, 0.984], ["O", 0.5696, 0.6481, 0.6974], ["Tb", 0.4008, 0.7937, 0.6786], ["Sc", 0.7264, 0.7285, 0.6624], ["O", 0.5669, 0.9486, 0.7948], ["O", 0.89, 0.7597, 0.6292], ["O", 0.4121, 0.5035, 0.4856], ["O", 0.0197, 0.5761, 0.8002], ["O", 0.7738, 0.4687, 0.9569], ["Tb", 0.2156, 0.5804, 0.6277], ["Sc", 0.6423, 0.5661, 0.9139], ["O", 0.8133, 0.8648, 0.7059], ["O", 0.439, 0.1607, 0.7802], ["O", 0.7046, 0.1832, 0.8188], ["O", 0.8193, 0.6054, 0.7034], ["Sc", 0.6504, 0.8145, 0.833], ["O", 0.7865, 0.0519, 0.5673], ["Sc", 0.9353, 0.1081, 0.6035], ["O", 0.5563, 0.1388, 0.9671], ["Sc", 0.8984, 0.4495, 0.6752], ["O", 0.6634, 0.6337, 0.6044], ["O", 0.0135, 0.5059, 0.6182], ["O", 0.9439, 0.9829, 0.8948], ["Sc", 0.6825, 0.4618, 0.5826], ["O", 0.0787, 0.0062, 0.5831], ["O", 0.4842, 0.7378, 0.8334], ["Sc", 0.2146, 0.8766, 0.5785], ["Tb", 0.3756, 0.3574, 0.5377], ["Tb", 0.7436, 0.0083, 0.5003], ["O", 0.3052, 0.788, 0.4697], ["O", 0.2349, 0.4723, 0.5653], ["Sc", 0.3793, 0.8547, 0.7998], ["O", 0.1165, 0.1152, 0.9802], ["O", 0.8789, 0.8481, 0.81], ["O", 0.4615, 0.4943, 0.7788], ["O", 0.2173, 0.9432, 0.8173], ["Sc", 0.6758, 0.243, 0.6698], ["Sc", 0.03, 0.1341, 0.9136], ["Sc", 0.5225, 0.7544, 0.5871], ["O", 0.1392, 0.6368, 0.4474], ["O", 0.2771, 0.2063, 0.6931], ["Sc", 0.1096, 0.6169, 0.9176], ["O", 0.5336, 0.1427, 0.6358], ["Sc", 0.5512, 0.1089, 0.8388], ["Tb", 0.2767, 0.1506, 0.8255], ["O", 0.256, 0.4551, 0.8546], ["Tb", 0.8252, 0.5664, 0.8318], ["O", 0.6031, 0.6378, 0.4562], ["O", 0.2778, 0.9908, 0.5332], ["O", 0.7829, 0.0939, 0.6477]]}, "definitions": "The barrier for holes is the channel's valence edge less the insulator's, and that for electrons is the insulator's conduction edge less the channel's. By our own rule, the glass's valence edge passes over one filled level for every 20 anions, which in oxides usually puts it 0.2 to 0.7 eV under the highest, and with nitrogen can put it further. Its conduction edge passes over up to as many empty levels that are spread over fewer than ten atoms.", "run_times": ["r²SCAN and HSE06 on the channel's crystal in our DFT code (8 atoms): 26 s on 16 vCPUs (Intel Xeon).", "melt, quench and vibrations of the glass with PET-MAD, 6 runs (100 atoms): 1,749 to 2,711 s each on 4 vCPUs (AMD EPYC).", "r²SCAN relaxation of the glass in our DFT code, 6 runs (100 atoms): 180 to 730 s each on 16 vCPUs (AMD EPYC, Intel Xeon).", "levels of the glass in our DFT code, once with HSE06 and twice with dielectric-dependent PBE0, 6 runs (100 atoms): 211 to 545 s each on 16 vCPUs (AMD EPYC, Intel Xeon).", "melt and quench of the insulator on the channel with PET-MAD, 10 runs (219 atoms): 532 to 1,207 s each on 16 vCPUs (AMD EPYC, Intel Xeon).", "r²SCAN relaxation of the stack in our DFT code, 10 runs (219 atoms): 108 to 505 s each on 16 vCPUs (AMD EPYC, Intel Xeon)."]}